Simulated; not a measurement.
{"formula": "SmTl", "space_group": "Pm-3m", "property": "shifts of the vibrations at Γ with pressure", "method": {"name": "harmonic modes at Γ, from force constants by perturbation theory in r²SCAN, in cells with 2% less and more volume, with the shape and atoms relaxed", "program": "Our DFT code, with our own scripts for the modes and their slopes", "known_error": "In our only test on a metal, Sb, the slope was nearly twice the measured one, while in 14 insulators without moments, half of 62 measured slopes, all under 10 cm⁻¹ per GPa, were met within 0.4."}, "notes": ["A Grüneisen parameter is −d ln ν/d ln V, and a slope is that times the frequency over the bulk modulus, both at zero pressure and 0 K.", "In our tests, two codes' Grüneisen parameters differed by up to 0.15 for lines above 170 cm⁻¹, and mostly by up to 0.4 for those from 90 to 150, and none under 90 was compared. For a line near 90 cm⁻¹ that pressure softens fast, they were −5.9 and −4.4.", "In our tests on 20 non-magnetic metals in r²SCAN, 1.5 times the k-points along each axis changed the highest line's Grüneisen parameter by 3% or less in 18, and by 10 and 14% in the other two.", "The k-points can move a metal's low modes far: in our tests a denser mesh raised one by half in one metal, and made a large imaginary one real in another.", "The vibrations are calculated without spin–orbit coupling, which can shift them with such heavy atoms.", "Our tests of these vibrations against measurement had no crystal with a partly filled 4f shell in the core.", "The remaining notes are on the crystal's structure and ground state.", "Sm is calculated as trivalent, with its 4f electrons held in the core, so their moment and levels are left out. Its PAW file is pslibrary's, regenerated with an added f projector that was set by agreement with VASP.", "The ground state's values with spin–orbit coupling are our DFT code's without it, plus the changes that VASP finds in r²SCAN, since our DFT code can't add it with our PAW files that hold 4f electrons in the core."], "caution": "Some of these results are doubtful; see the notes after them.", "structure": {"cell": {"a": 3.835}, "sites": [["Sm", "1a", 0, 0, 0], ["Tl", "1b", 0.5, 0.5, 0.5]], "relaxed_in": "r²SCAN", "starting_structure": "a measured one from the Crystallography Open Database"}, "values": {"highest_mode_slope_cm-1_per_GPa": 3.3, "highest_mode_gruneisen_parameter": 2.5, "least_gruneisen_parameter_of_modes_from_50_cm-1": 2.5, "modes": [{"frequency_cm-1": 78, "symmetry": "T1u", "allowed_in": "infrared", "gruneisen_parameter": 2.5, "slope_cm-1_per_GPa": 3.3, "kinetic_energy_and_motion": "Sm 58%, Tl 42%"}], "bulk_modulus_GPa": 59}, "ground_state": {"method": "r²SCAN", "program": "our DFT code", "energy_above_hull_meV_per_atom": 0, "magnetic_order_without_4f_moments": "none"}, "notes_on_the_results": {"notes": ["If it's really a metal, free electrons largely hide the infrared lines.", "A separate calculation of its harmonic spectrum, by frozen waves, found no imaginary mode at its own wavevectors."]}, "run_times": {"this_property": ["Our DFT code, r²SCAN relaxation in a fixed cell, 3 runs (2 atoms, 3,456 k-points, 1 step): 8 to 9 s each on 4 vCPUs (Intel Xeon), summing to 26 s.", "Our DFT code, r²SCAN DFPT Γ-point phonons with their ground state, 3 runs (2 atoms, 3,456 k-points): 23 to 81 s each on 16 vCPUs (Intel Xeon), summing to 2.2 min.", "Together these used 38 vCPU-minutes."]}}